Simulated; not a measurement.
{"title": "First ligand exchange, on GaN(0001), with OH on three in four of the top Ga atoms and H₂O on the rest: HfCl₄ binds at O–H and loses Cl as HCl", "sort": "first ligand exchange", "process": "Steps of this sort occur in a precursor's half-cycle of atomic layer deposition. These molecules and this surface are one of many combinations that were calculated for comparison, and need not be a working process.", "equation": "O–H* + HfCl₄ → O–HfCl₃* + HCl", "notation": "A star marks what is bound to the surface.", "surface": "GaN(0001), with OH on three in four of the top Ga atoms and H₂O on the rest", "molecules": ["HfCl₄, hafnium tetrachloride", "HCl, hydrogen chloride"], "series": [{"series": "on several surfaces: HfCl₄ binds at X–H and loses Cl as HCl", "what_changes": "the surface", "here": "GaN(0001), with OH on three in four of the top Ga atoms and H₂O on the rest"}, {"series": "on GaN(0001), with OH on three in four of the top Ga atoms and H₂O on the rest: MCl₄ binds at O–H and loses Cl as HCl", "what_changes": "the central atom M", "here": "Hf"}, {"series": "on GaN(0001), with OH on three in four of the top Ga atoms and H₂O on the rest: HfL₄ binds at O–H and loses L as HL", "what_changes": "the ligand L", "here": "Cl"}], "method": {"slab": "The slab was cut from the bulk crystal, with 4 bilayers, and H on three in four of the back's N atoms, which fills its bands. The lowest 2 bilayers and those H are held. The top's arrangement is the lowest in DFT of several that annealing with the learned potential PET-MAD-S proposed. The cell has r²SCAN+rVV10's own lattice constants. The slab is undoped, so the field of the crystal's spontaneous polarisation isn't screened by carriers. For this record DFT relaxed all but the 57 held atoms of the slab's 132 (Ga₄₈N₄₈H₂₄O₁₂), in a periodic cell of 11.01 by 11.01 Å at 120° (1.05 nm²) that is 27.5 Å high.", "dft": "Plane-wave PAW DFT in our DFT code, with a cutoff of 540 eV (around which the plane waves fade out), a 2×2 mesh of k-points shifted from Γ by 0.5 and 0.5 of a step, Gaussian smearing of 0.01 eV and a dipole correction. Each gas is one molecule in a box, at the same cutoff. Structures were converged on r²SCAN+rVV10's own forces, to 0.03 eV/Å unless a doubt says otherwise, by our optimiser, in which a learned potential only chooses the next point. Each energy is then a single point with a search for lower electronic states, magnetic ones included. The values in HSE06-D3(BJ), rev-vdW-DF2, RPBE and ωB97M-V are such single points on r²SCAN+rVV10's structures, and not those methods' own minima or saddles. RPBE has no dispersion term, so can put a state that dispersion binds, as it does a large adsorbed molecule, far too high.", "search": "Paths were searched with the potential PET-MAD (PET-MAD-S 1.6, learned from r²SCAN without spin), with D3(BJ) added. From 32 choices of reacting atoms it relaxed 224 poses with the bonds half made, tried to climb from 44 of them to saddles, and drove the bonds from 20 other starts, and found 4 paths, repeats included. The choices were of these sorts: at an OH₂ bonded to one Ga, with that group's own hydrogen; at an OH bonded to one Ga, with that group's own hydrogen; at an OH₂ bonded to one Ga, with the proton of a neighbour, an OH bonded to one Ga; at an OH bonded to one Ga, with the proton of a neighbour, an OH bonded to one Ga; at an OH₂ bonded to one Ga, with the proton of a neighbour, an OH₂ bonded to one Ga; at an OH bonded to one Ga, with that group's own hydrogen, from a start that also touches an OH₂ bonded to one Ga; at an OH₂ bonded to one Ga, with that group's own hydrogen, from a start that also touches an OH bonded to one Ga. A second learned potential made 179 further searches for saddles and relaxed 200 poses of the adsorbed gas. 6 of the lowest paths were then tried in DFT. The record gives one that runs downhill from the gas if there is one, and otherwise the lowest, preferring those without side reactions. Each saddle has a negative curvature in DFT, and was followed down on both sides. A lower path, or another reaction altogether, may exist. Any barrier between the gas and the path's start wasn't searched for in DFT.", "zero_point_terms": "They are harmonic, from the vibrations of 15 atoms at and around the reacting bonds, with all the others held. Each is for r²SCAN+rVV10's own states, and needn't suit a method whose value is between others.", "warnings": "The optimiser's points go through the program's interface for dynamics, which can warn of a trajectory's energy whenever the search jumps to an unrelated structure. A real change of electronic state at a given structure shows against its single point, and is then listed as a doubt."}, "known_errors": ["This sort of step missed our check against measurements. Against 4 measured apparent activation energies, of silanes with silica's OH and of water with Al–CH₃, with zero-point terms added, r²SCAN+rVV10 was off by 0.27 eV on average (31% of their mean size), and too low in 2. On the same structures the error was 0.26 eV (30%) in HSE06-D3(BJ), 0.28 eV (33%) in rev-vdW-DF2, 0.48 eV (56%) in RPBE. Of 5 differences over 0.3 eV between those cases, r²SCAN+rVV10 had the right sign in 3, and was off by 0.45 eV (55%) on average. One reference was measured in supercritical CO₂, and one is our slope through two measured rates. No barrier of a metal precursor, or on a nitride, was checked. As a rough test of energies, one molecule's ligand exchanges in r²SCAN+rVV10 released this share of a whole cycle's measured heat, which includes the film's condensation: 72% for Al₂O₃.", "In 97 random steps of this kind, searched with one potential, a second search with twice the tries found a path more than 0.1 eV lower, or one with no barrier, in 16, where barriers averaged 0.9 eV. Three slower ones hadn't ended, and neither search can find a mechanism that wasn't among its routes.", "On our structures, mostly of non-metals, VASP's single points repeated 133 of r²SCAN+rVV10's barriers to 0.008 eV on average (1% of their mean size), and 159 reaction energies to 0.012 eV (1%). A finer k-mesh moved such values by under 0.01 eV on average (under 1%), and by 0.17 eV at most.", "Energies are electronic ones, extrapolated to no smearing, with no zero-point, thermal or entropy terms and no spin–orbit coupling. They hold for this slab and coverage, and the slab's size wasn't varied for this case."], "doubts": ["Some of these results are doubtful; see the notes after them."], "reacting_bonds": {"site_and_mechanism": "at an OH₂ bonded to one Ga, with the proton of a neighbour, an OH bonded to one Ga", "bonds_to_form": ["H116–Cl135", "Hf133–O113"], "bonds_to_break": ["O115–H116"], "bonds_free_to_break_or_stay": ["Hf133–Cl135"]}, "outcome": "One saddle was found on the path.", "values": [{"quantity": "barrier", "definition": "The energy of the saddle less that of the path's start.", "eV": null}, {"quantity": "saddle's energy from the gas", "definition": "The energy of the saddle less that of the reactants apart. It's negative where the saddle lies below the gas's level.", "eV": null}, {"quantity": "reverse barrier", "definition": "The energy of the saddle less that of the path's end.", "eV": {"r²SCAN+rVV10": 0.69, "HSE06-D3(BJ)": 0.75, "rev-vdW-DF2": 0.66, "RPBE": 0.94, "ωB97M-V": 0.89}, "agreement": "The slab's 4 methods with dispersion span 0.23 eV, or 33% of r²SCAN+rVV10's value.", "zero_point_term_to_add_eV": {"r²SCAN+rVV10": -0.04}}, {"quantity": "adsorption energy", "definition": "The energy of the path's start less that of the reactants apart. It's negative where the gas binds. The value includes a change of the surface's own, in which O113–H114 parted. Only places near the reacting sites were searched.", "eV": {"r²SCAN+rVV10": -2.25, "HSE06-D3(BJ)": -2.41, "rev-vdW-DF2": -1.8, "RPBE": -0.14, "ωB97M-V": -2.4}, "agreement": "The slab's 4 methods with dispersion agree on the sign, and span 0.61 eV, or 27% of r²SCAN+rVV10's value. RPBE, without dispersion, has the same sign as r²SCAN+rVV10.", "zero_point_term_to_add_eV": {"r²SCAN+rVV10": 0.02}}, {"quantity": "reaction energy", "definition": "The energy of the products apart less that of the reactants apart. It's negative where the step releases energy. The surface after was relaxed from this path's end, and may not be in its lowest form.", "eV": {"r²SCAN+rVV10": -1.44, "HSE06-D3(BJ)": -1.59, "rev-vdW-DF2": -1.15, "RPBE": -0.17, "ωB97M-V": -1.61}, "agreement": "The slab's 4 methods with dispersion agree on the sign, and span 0.46 eV, or 32% of r²SCAN+rVV10's value. RPBE, without dispersion, has the same sign as r²SCAN+rVV10.", "zero_point_term_to_add_eV": {"r²SCAN+rVV10": -0.14}}, {"quantity": "reaction energy to the lowest product found", "definition": "The same equation's energy, to the lowest product found, which DFT relaxed from a like state that this or another case had reached on the same face. This case's series take this value. In it O106 is bonded to H108, Ga85 and Hf133; O113 is bonded to H119, Ga88 and Hf133; O115 is bonded to Ga89 and Hf133; Hf133 is bonded to O115, O106, O113, Cl137, Cl134 and Cl136.", "eV": {"r²SCAN+rVV10": -1.88, "HSE06-D3(BJ)": -2.05, "rev-vdW-DF2": -1.57, "RPBE": -0.51, "ωB97M-V": -2.01}, "agreement": "The slab's 4 methods with dispersion agree on the sign, and span 0.48 eV, or 26% of r²SCAN+rVV10's value. RPBE, without dispersion, has the same sign as r²SCAN+rVV10."}, {"quantity": "reaction energy before anything leaves", "definition": "The energy of the path's end less that of the reactants apart.", "eV": {"r²SCAN+rVV10": -1.75, "HSE06-D3(BJ)": -1.91, "rev-vdW-DF2": -1.42, "RPBE": -0.16, "ωB97M-V": -1.91}, "agreement": "The slab's 4 methods with dispersion agree on the sign, and span 0.49 eV, or 28% of r²SCAN+rVV10's value. RPBE, without dispersion, has the same sign as r²SCAN+rVV10.", "zero_point_term_to_add_eV": {"r²SCAN+rVV10": -0.1}}, {"quantity": "desorption energy of what leaves", "definition": "The energy of the products apart less that of the path's end. It includes the surface's relaxation afterwards, and no barrier to it was searched for.", "eV": {"r²SCAN+rVV10": 0.31, "HSE06-D3(BJ)": 0.32, "rev-vdW-DF2": 0.27, "RPBE": -0.01, "ωB97M-V": 0.3}, "agreement": "The slab's 4 methods with dispersion agree on the sign, and span 0.05 eV, or 16% of r²SCAN+rVV10's value.", "zero_point_term_to_add_eV": {"r²SCAN+rVV10": -0.04}}], "rate_constants": {"about": "log₁₀ of rates in s⁻¹ over one saddle at one site, by harmonic transition-state theory. Each takes its method's energies, and r²SCAN+rVV10's quantum vibrations of the atoms that the zero-point terms cover, with those under 50 cm⁻¹ raised to that. The spread is that of the methods with dispersion. It isn't the whole error, since tunnelling, other paths, anharmonic motion and the other atoms' entropy are left out. None is given where a barrier is too low for the theory, or from a molecule that the method binds by under 3kT. They haven't been checked against measurements, and aren't rates of growth or etching.", "tables": [{"of": "Backwards from the path's end over the saddle. The molecule can desorb instead, so this doesn't rank gases by how readily they react.", "rates": [{"celsius": 100, "log10_per_second": {"r²SCAN+rVV10": 2.5, "HSE06-D3(BJ)": 1.7, "rev-vdW-DF2": 3.0, "RPBE": null, "ωB97M-V": -0.2}, "spread_in_decades": 3.2}, {"celsius": 200, "log10_per_second": {"r²SCAN+rVV10": 4.3, "HSE06-D3(BJ)": 3.6, "rev-vdW-DF2": 4.6, "RPBE": null, "ωB97M-V": 2.1}, "spread_in_decades": 2.5}, {"celsius": 300, "log10_per_second": {"r²SCAN+rVV10": 5.4, "HSE06-D3(BJ)": 4.9, "rev-vdW-DF2": 5.7, "RPBE": null, "ωB97M-V": 3.6}, "spread_in_decades": 2.1}, {"celsius": 400, "log10_per_second": {"r²SCAN+rVV10": 6.2, "HSE06-D3(BJ)": 5.7, "rev-vdW-DF2": 6.5, "RPBE": null, "ωB97M-V": 4.7}, "spread_in_decades": 1.8}]}]}, "states": {"about": "All of these are r²SCAN+rVV10's, unless a key names another method. An atom's number is its place in the cell, and a bonded neighbour is any atom within about 1.3 times the sum of the covalent radii, which at a saddle can be a mere contact. Energies count from the surface before the step, with any arriving gas far away. An imaginary wavenumber is from DFT's curvature along a direction that the optimiser's model gave, so its size is a lower limit. Stiff vibrations are the harmonic ones above 1300 cm⁻¹, of the atoms around the reacting bonds alone. A slab's gap and edges are those of the whole thin slab at its k-points, surface states and underside included, so they aren't the material's own. Those points omit Γ, so they can overstate even the slab's gap, and serve only to compare states. Where a molecule has no bound empty level, its LUMO is a state of its box. The dipole is the whole cell's, and is positive where its positive end is on top.", "in_order": [{"state": "the surface before the step", "is": "a minimum", "lengths_Å": {"O115–H116": 0.97}, "stiff_vibrations_per_cm": [1579, 2691, 2929, 3314, 3719], "bonded_neighbours_Å": {"O113": "H114 0.99, H119 1.02, Ga88 1.95", "O115": "H116 0.97, Ga89 1.84", "H116": "O115 0.97"}, "bader_charges_e": {"O113": -1.27, "O115": -1.26, "H116": 0.6}, "gap_eV": {"r²SCAN+rVV10": 3.03, "HSE06-D3(BJ)": 3.76}, "band_edges_from_the_vacuum_eV": {"r²SCAN+rVV10": {"highest_filled": -6.6, "lowest_empty": -3.56}, "HSE06-D3(BJ)": {"highest_filled": -7.2, "lowest_empty": -3.44}}, "dipole_e_Å": -1.27}, {"state": "the arriving gas", "is": "a molecule of HfCl₄", "lengths_Å": {"Hf133–Cl135": 2.3}, "bonded_neighbours_Å": {"Hf133": "Cl135 2.30, Cl134 2.30, Cl136 2.30, Cl137 2.30", "Cl135": "Hf133 2.30"}, "bader_charges_e": {"Hf133": 2.39, "Cl135": -0.6}, "homo_lumo_gap_eV": {"r²SCAN+rVV10": 5.88, "HSE06-D3(BJ)": 6.82}}, {"state": "the path's start", "is": "a minimum", "energy_eV": -2.25, "lengths_Å": {"H116–Cl135": 2.24, "Hf133–O113": 2.22, "O115–H116": 0.97, "Hf133–Cl135": 2.51}, "stiff_vibrations_per_cm": [2829, 3222, 3431, 3599], "bonded_neighbours_Å": {"O113": "H119 0.98, Ga88 1.85, Hf133 2.22", "O115": "H116 0.97, Ga89 1.85, Hf133 2.23", "H116": "O115 0.97", "Hf133": "O106 2.19, O113 2.22, O115 2.23, Cl134 2.43, Cl136 2.44, Cl135 2.51, Cl137 2.64", "Cl135": "Hf133 2.51"}, "bader_charges_e": {"O113": -1.31, "O115": -1.29, "H116": 0.62, "Hf133": 2.61, "Cl135": -0.68, "sum over the atoms from the gas": -0.07}, "gap_eV": {"r²SCAN+rVV10": 2.07, "HSE06-D3(BJ)": 2.76}, "dipole_e_Å": -2.36, "other_bonds_since_the_reactants": "O106–Hf133, H114–O131 and O115–Hf133 formed, and O113–H114 parted"}, {"state": "the saddle", "is": "a saddle", "energy_eV": -1.06, "lengths_Å": {"H116–Cl135": 1.47, "Hf133–O113": 2.12, "O115–H116": 1.33, "Hf133–Cl135": 3.41}, "angles_deg": {"O115–H116–Cl135": 166, "Hf133–Cl135–H116": 50, "Cl135–Hf133–O113": 128}, "imaginary_wavenumber_per_cm": 256, "stiff_vibrations_per_cm": [1368, 2332, 3060, 3181], "bonded_neighbours_Å": {"O113": "H119 1.00, Ga88 1.87, Hf133 2.12", "O115": "H121 1.05, Ga89 1.94, Hf133 2.41", "H116": "Cl135 1.47", "Hf133": "O113 2.12, O106 2.21, O115 2.41, Cl136 2.32, Cl134 2.40, Cl137 2.40", "Cl135": "H116 1.47"}, "bader_charges_e": {"O113": -1.32, "O115": -1.29, "H116": 0.49, "Hf133": 2.58, "Cl135": -0.56}, "gap_eV": {"r²SCAN+rVV10": 2.97, "HSE06-D3(BJ)": 3.69}, "dipole_e_Å": -2.13, "other_bonds_since_the_reactants": "O106–Hf133, H114–O131 and O115–H121 formed, and O113–H114 and O120–H121 parted"}, {"state": "the path's end", "is": "a minimum", "energy_eV": -1.75, "lengths_Å": {"H116–Cl135": 1.29, "Hf133–O113": 2.17, "O115–H116": 3.42, "Hf133–Cl135": 4.63}, "stiff_vibrations_per_cm": [1322, 2689, 2758, 3335, 3349], "bonded_neighbours_Å": {"O113": "H119 0.99, Ga88 1.88, Hf133 2.17", "O115": "H121 1.02, Ga89 1.89, Hf133 2.13", "H116": "Cl135 1.29", "Hf133": "O115 2.13, O113 2.17, O106 2.19, Cl136 2.37, Cl134 2.40, Cl137 2.41", "Cl135": "H116 1.29"}, "bader_charges_e": {"O113": -1.31, "O115": -1.32, "H116": 0.33, "Hf133": 2.63, "Cl135": -0.35}, "gap_eV": {"r²SCAN+rVV10": 3.04, "HSE06-D3(BJ)": 3.76}, "dipole_e_Å": -2.07, "other_bonds_since_the_reactants": "O106–Hf133, H114–O131, O115–H121 and O115–Hf133 formed, and O113–H114 and O120–H121 parted"}, {"state": "the surface after the step", "is": "a minimum", "lengths_Å": {"Hf133–O113": 2.18}, "stiff_vibrations_per_cm": [1321, 2697, 3317, 3382], "bonded_neighbours_Å": {"O113": "H119 0.99, Ga88 1.88, Hf133 2.18", "O115": "H121 1.02, Ga89 1.89, Hf133 2.13", "Hf133": "O115 2.13, O113 2.18, O106 2.21, Cl136 2.34, Cl134 2.40, Cl137 2.42"}, "bader_charges_e": {"O113": -1.31, "O115": -1.32, "Hf133": 2.62}, "gap_eV": {"r²SCAN+rVV10": 3.04, "HSE06-D3(BJ)": 3.76}, "band_edges_from_the_vacuum_eV": {"r²SCAN+rVV10": {"highest_filled": -7.91, "lowest_empty": -4.88}, "HSE06-D3(BJ)": {"highest_filled": -8.55, "lowest_empty": -4.79}}, "dipole_e_Å": -2.03, "other_bonds_since_the_reactants": "O106–Hf133, H114–O131, O115–H121 and O115–Hf133 formed, and O113–H114 and O120–H121 parted"}, {"state": "the leaving gas", "is": "a molecule of HCl", "lengths_Å": {"H116–Cl135": 1.28}, "stiff_vibrations_per_cm": [2973], "bonded_neighbours_Å": {"H116": "Cl135 1.28", "Cl135": "H116 1.28"}, "bader_charges_e": {"H116": 0.29, "Cl135": -0.29}, "homo_lumo_gap_eV": {"r²SCAN+rVV10": 7.77, "HSE06-D3(BJ)": 8.29}}]}, "structures": {"about": "Positions in Å of the reacting groups and the atoms that hold them, with the vacuum along +z. The slab is periodic in its plane, so two bonded atoms may be printed a cell apart. The minima and saddles are r²SCAN+rVV10's.", "the path's start": "Ga88 1.86 3.22 15.30; Ga89 1.81 6.34 15.33; O106 -0.63 4.68 17.17; O113 2.03 3.59 17.10; O115 1.74 6.15 17.16; H116 1.78 7.01 17.62; H119 2.64 2.92 17.49; H121 4.31 4.84 17.95; Hf133 0.95 4.72 18.68; Cl134 -1.05 4.44 20.02; Cl135 0.70 7.04 19.59; Cl136 3.16 4.71 19.70; Cl137 0.95 2.14 19.26", "the saddle": "Ga88 1.86 3.18 15.31; Ga89 1.85 6.33 15.39; O106 -0.53 4.75 17.17; O113 1.94 3.23 17.18; O115 2.04 5.99 17.29; H116 1.74 6.92 18.19; H119 2.72 2.66 17.43; H121 3.04 5.70 17.38; Hf133 1.01 4.35 18.71; Cl134 -0.87 5.08 20.01; Cl135 1.16 7.72 19.28; Cl136 2.84 4.78 20.08; Cl137 0.62 2.14 19.58", "the path's end": "Ga88 1.85 3.19 15.34; Ga89 1.84 6.34 15.35; O106 -0.64 4.90 17.16; O113 1.83 3.26 17.22; O115 2.05 6.03 17.20; H116 3.16 7.12 20.25; H119 2.59 2.72 17.53; H121 3.04 5.77 17.31; Hf133 1.03 4.77 18.58; Cl134 -0.11 6.57 19.66; Cl135 3.35 8.40 20.27; Cl136 2.92 4.79 20.00; Cl137 -0.07 2.94 19.71"}, "notes_on_the_results": {"doubts": ["In the lowest product a proton has also moved between the face's own O atoms. The equation doesn't show that, and its energy includes it.", "By the path's start, O113–H114 parted too. The equation doesn't show that, and the energies include it.", "By the path's end, O120–H121 parted too. The equation doesn't show that, and the energies include it."]}, "run_times": ["search for the step's paths with the learned potential PET-MAD and D3(BJ) (137 atoms): 8,427 s on 16 vCPUs (AMD EPYC).", "first guesses at the step's saddles with the learned potential PET-MAD and D3(BJ) (137 atoms): 372 s on 16 vCPUs (Intel Xeon).", "searches for saddles and their ends with a learned potential, and not DFT, 3 runs (137 atoms): 53 to 503 s each on one shared H100.", "turning groups about their bonds, with no energies: 3 s on 4 vCPUs (AMD EPYC).", "relaxations with a learned potential, and not DFT, 2 runs (135 to 137 atoms): 30 to 47 s each on one shared H100.", "checks of the proposed structures with the learned potential PET-MAD and D3(BJ), 2 runs (137 atoms): 32 to 937 s each on 8 vCPUs (AMD EPYC, Intel Xeon).", "r²SCAN+rVV10 relaxation in our DFT code, with the learned potential PET-MAD choosing the steps, 11 runs (132 to 137 atoms): 74 to 227 s each on 16 vCPUs (AMD EPYC, AMD EPYC 9755, Intel Xeon).", "r²SCAN+rVV10 single point in our DFT code, with a search for lower electronic states, 14 runs (132 to 137 atoms): 119 to 472 s each on 16 vCPUs (AMD EPYC, AMD EPYC 9755, Intel Xeon).", "r²SCAN+rVV10 relaxation of a molecule in our DFT code, with the learned potential PET-MAD choosing the steps, 2 runs (2 to 5 atoms): 17 to 20 s each on 8 vCPUs (AMD EPYC, Intel Xeon).", "r²SCAN+rVV10 single point of a molecule in our DFT code, with a search for lower electronic states, 2 runs (2 to 5 atoms): 20 to 31 s each on 8 vCPUs (AMD EPYC, Intel Xeon).", "r²SCAN+rVV10 search for saddles and their ends in our DFT code, with the learned potential PET-MAD choosing the steps (137 atoms): 2,715 s on 16 vCPUs (Intel Xeon).", "search for the lowest product with the learned potential PET-MAD and D3(BJ) (137 atoms): 617 s on 16 vCPUs (Intel Xeon).", "relaxations with the learned potential PET-MAD and D3(BJ) (135 atoms): 224 s on 16 vCPUs (AMD EPYC).", "rev-vdW-DF2 single point in our DFT code, with a search for lower electronic states, 2 runs (132 to 135 atoms): 104 to 215 s each on 16 vCPUs (AMD EPYC, AMD EPYC 9755).", "RPBE single point in our DFT code, with a search for lower electronic states, 2 runs (132 to 135 atoms): 122 to 231 s each on 16 vCPUs (AMD EPYC, AMD EPYC 9755).", "HSE06-D3(BJ) single point in our DFT code, with a search for lower electronic states (135 atoms): 27 s on one H100.", "ωB97M-V single point in our DFT code, with a search for lower electronic states (135 atoms): 61 s on one H100.", "rev-vdW-DF2 single point of a molecule in our DFT code, with a search for lower electronic states, 2 runs (2 to 5 atoms): 15 to 22 s each on 8 vCPUs (AMD EPYC, Intel Xeon).", "RPBE single point of a molecule in our DFT code, with a search for lower electronic states, 2 runs (2 to 5 atoms): 8 s each on 8 vCPUs (AMD EPYC, Intel Xeon).", "HSE06-D3(BJ) single point of a molecule in our DFT code, with a search for lower electronic states, 2 runs (2 to 5 atoms): 13 to 24 s each on 8 vCPUs (AMD EPYC, Intel Xeon).", "ωB97M-V single point of a molecule in our DFT code, with a search for lower electronic states, 2 runs (2 to 5 atoms): 41 to 49 s each on 8 vCPUs (AMD EPYC, Intel Xeon).", "HSE06-D3(BJ) single point in our DFT code, with a search for lower electronic states (132 atoms): 22 s on one H200.", "ωB97M-V single point in our DFT code, with a search for lower electronic states (132 atoms): 54 s on one H200.", "rev-vdW-DF2 single points on 4 structures in our DFT code, with a search for lower electronic states (137 atoms): 333 s on 16 vCPUs (AMD EPYC).", "RPBE single points on 4 structures in our DFT code, with a search for lower electronic states (137 atoms): 549 s on 16 vCPUs (AMD EPYC).", "HSE06-D3(BJ) single points on 4 structures in our DFT code, with a search for lower electronic states (137 atoms): 87 s on one H200.", "ωB97M-V single points on 4 structures in our DFT code, with a search for lower electronic states (137 atoms): 236 s on one H200.", "r²SCAN+rVV10 force constants by finite differences in our DFT code, 5 runs (132 to 137 atoms): 828 to 1,598 s each on 16 vCPUs (AMD EPYC).", "r²SCAN+rVV10 force constants by finite differences in our DFT code, 2 runs (2 to 5 atoms): 34 to 82 s each on 8 vCPUs (AMD EPYC, Intel Xeon)."]}